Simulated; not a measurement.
{"formula": "KVO2(IO3)2", "space_group": "P2_1/c", "property": "relaxed structure and formation energy", "method": {"name": "r²SCAN", "program": "our DFT code", "known_error": "On oxides and halides in our tests, it missed measured formation enthalpies by 0.07 eV per atom and volumes by 1% on average. Its competing phases and elements may have used any of our builds. Put on one zero, their energies agreed within 0.13 meV per atom in nine of ten, but about one magnetic run in fifty ended in another state."}, "notes": ["The values with spin–orbit coupling rest on a further run, with no atom moved. All the others leave it out. In our tests on six compounds, our DFT code and VASP differed by 0.01 eV per atom on average in the coupling's effect on the formation energy.", "The hull is built from a list of measured and predicted phases of these elements, in the same method. Most of those were relaxed by a learned potential and then loosely by DFT, which in a few left the potential's cell as it was.", "In our tests the cohesive energies of 22 transition metals missed by 0.4 eV per atom on average, and a compound carries its elements' errors in proportion.", "A label such as I1 counts that element's sites, in the structure's order.", "The formation energy is relative to bcc K, bcc V, solid I₂ and O₂ molecules.", "Our list of phases has no other structure of this formula, so none was compared.", "In a chromate or an alkali metal's vanadate, the gap in r²SCAN can be too wide, as four were by 15 to 23% in our tests."], "values": {"formation_energy_eV_per_atom": -1.218, "energy_above_hull_meV_per_atom": 0, "cohesive_energy_eV_per_atom": 3.78, "band_gap_eV": 3.05, "gap_is_direct": false, "least_direct_gap_eV": 3.07, "density_g_per_cm3": 4.15, "volume_Å3_per_atom": 15.73, "magnetic_order": "none", "formation_energy_with_spin_orbit_eV_per_atom": -1.208, "band_gap_with_spin_orbit_eV": 3.04, "least_direct_gap_with_spin_orbit_eV": 3.06, "dimensions_of_bonding": 3, "is_polar": false, "nearest_neighbours_Å": {"V–O": 1.63, "I–O": 1.78, "K–O": 2.79}, "neighbours": {"K": "9 O at 2.79 to 3.32 Å [2 more O at 3.49 to 3.57 Å]", "V": "5 O (2 at 1.63 to 1.64 and 3 at 1.97 to 2.01 Å, the nearest two 108° apart)", "I1 and I2": "3 O at 1.78 to 1.87 Å [IO₃ trigonal pyramid]", "O1": "1 I at 1.78 Å and 3 K (1 at 2.81, 1 at 2.98 and 1 at 3.10 Å)", "O2": "1 I at 1.85 Å, 1 V at 2.01 Å (I–O–V 120°) and 1 K at 2.79 Å", "O3": "1 I at 1.85 Å, 1 V at 1.97 Å (I–O–V 120°) and 2 K at 3.01 and 3.31 Å", "O4": "1 V at 1.63 Å and 2 K at 2.92 and 3.32 Å", "O5": "1 I at 1.81 Å", "O6": "1 I at 1.81 Å and 1 K at 2.81 Å", "O7": "1 I at 1.87 Å and 1 V at 1.97 Å (I–O–V 132°)", "O8": "1 V at 1.64 Å"}, "shortest_distances_of_other_pairs_Å": {"K–V": 3.92}, "lowest_mixture_of_other_formulas": [{"formula": "KI3O8", "space_group": "Pnc2", "share_of_atoms": 0.667, "formation_energy_eV_per_atom": -0.562, "structure_is_by_analogy": true}, {"formula": "KV3O8", "space_group": "P2_1/m", "share_of_atoms": 0.333, "formation_energy_eV_per_atom": -2.523, "structure_is_from": "the Materials Project"}], "energy_above_that_mixture_meV_per_atom": -3}, "structure": {"cell": {"a": 9.475, "b": 5.212, "c": 16.266, "beta": 110}, "sites": [["K", "4e", 0.0839, 0.2232, 0.4082], ["V", "4e", 0.2977, 0.721, 0.3128], ["I", "4e", 0.225, 0.2248, 0.1781], ["I", "4e", 0.4382, 0.681, 0.0719], ["O", "4e", 0.0716, 0.2369, 0.0777], ["O", "4e", 0.1535, 0.5494, 0.7242], ["O", "4e", 0.1578, 0.0339, 0.7396], ["O", "4e", 0.2607, 0.6774, 0.4022], ["O", "4e", 0.2991, 0.6907, 0.1253], ["O", "4e", 0.3804, 0.1237, 0.5169], ["O", "4e", 0.3953, 0.0593, 0.3366], ["O", "4e", 0.4513, 0.5634, 0.3207]], "relaxed_in": "r²SCAN", "before_relaxation": {"source": "a measured one from the Crystallography Open Database", "space_group": "P2_1/c", "cell": {"a": 9.4, "b": 5.238, "c": 16.128, "beta": 109.5}, "sites": [["K", "4e", 0.0836, 0.2224, 0.4069], ["V", "4e", 0.2985, 0.7224, 0.3113], ["I", "4e", 0.2188, 0.2242, 0.1774], ["I", "4e", 0.4374, 0.6808, 0.0733], ["O", "4e", 0.0666, 0.2381, 0.0767], ["O", "4e", 0.1495, 0.5455, 0.7252], ["O", "4e", 0.1554, 0.0338, 0.7395], ["O", "4e", 0.265, 0.6737, 0.4026], ["O", "4e", 0.298, 0.7018, 0.1261], ["O", "4e", 0.3786, 0.1204, 0.5183], ["O", "4e", 0.3974, 0.0621, 0.3357], ["O", "4e", 0.4539, 0.5672, 0.3182]]}}, "measured": ["Measured at 193 K: a = 9.400 Å, b = 5.238 Å, c = 16.128 Å and β = 109.50° (Chemistry of Materials, 2002; COD 4000169). The relaxed volume is 0.8% larger. In the measured cell, the relaxed fractional coordinates put every atom within 0.07 Å of its measured place."], "notes_on_the_results": {"notes": ["DFT reaches this structure both by itself and after a learned potential has taken the relaxation's first steps. No distortion of lower symmetry was looked for, except any that an order of spins or orbitals brings, so the crystal may be unstable against one.", "Through its 5 O, V shares corners with 3 I. Through its 3 O, I1 shares corners with 2 V. Through its 3 O, I2 shares a corner with 1 V. That count leaves out K.", "The relaxed crystal is itself among the listed phases, one from the Materials Project, and the Materials Project or the COD lists a sample in its space group.", "No moments survive from a start with parallel spins.", "The band gap is indirect, from a point near k = (0.4, 0.29, −0.22) to the zone-boundary point k = (0.5, 0, 0). The least direct gap lies at the zone-boundary point k = (0.5, 0, 0). Here k is in the reciprocal axes of the conventional cell."]}, "run_times": {"relaxation_and_ground_state": ["The learned potential PET-OMat, first guess at the structure, which DFT may not use (48 atoms): 14 s on 4 vCPUs (AMD EPYC).", "Our DFT code, r²SCAN single point, 3 runs (48 atoms): from 14 s (60 k-points) to 32 s (18 k-points, spin-polarised) on 16 vCPUs, summing to 69 s.", "Our DFT code, r²SCAN single point (48 atoms, 8 k-points): 32 s on 4 vCPUs (Intel Xeon).", "Our DFT code, r²SCAN relaxation, 2 runs (48 atoms): 12 s (8 k-points, 7 steps) and 20 s (18 k-points, 8 steps) on 16 vCPUs (AMD EPYC).", "Our DFT code, r²SCAN single point with band energies, 2 runs (48 atoms, 18 k-points): 22 s (bands at 32 k-points) and 26 s (bands at 44 k-points) on 16 vCPUs (AMD EPYC).", "Our DFT code, r²SCAN+SOC single point with band energies (48 atoms, 8 k-points, bands at 14 k-points): 33 s on 16 vCPUs (AMD EPYC).", "Together these used 52 vCPU-minutes."]}}